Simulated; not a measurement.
{"formula": "Ta3C2", "space_group": "P-3m1", "property": "orbital make-up of the electronic states", "method": {"name": "r²SCAN, with Löwdin's projections of the states", "program": "our DFT code", "known_error": "In our tests on 61 crystals, our DFT code and VASP agreed within 0.05 eV on a centre and 1 point on a share nine times in ten, but another choice of orbitals often changes a share by 10 to 60% of itself, and typically moves a centre by 0.1 eV, or by 0.3 for an early metal's d and 0.7 for a metal's p."}, "notes": ["Our DFT code projects the states on free atoms' orbitals, made orthogonal by Löwdin's method, and our own script averages over energy, so counts and shares are approximate.", "A shell's centre is the mean energy of the middle 80% of its filled states, over all its element's atoms, and its marks are the means around their 10% and 90% points. Its count includes its share of the bonds, so a formally empty shell has one too.", "Energies are from the Fermi level, and states are counted down to −17 eV. A shell may have gaps between its marks, so its centre is a mean and needn't be a level. Weight in a distant band can pull a mark far out, and the centre too.", "Densities of states are of both spins, and are converged to about 5%, except beside narrow peaks and in dips. Those at the Fermi level are averaged over about 0.1 eV, so beside a steep edge they take in its tail.", "The rest of the states lies in shells that aren't named, such as most elements' outer s, or in no orbital, as between the atoms. Most metals' empty p shells aren't projected on, so their neighbours' counts and shares take in part of that weight.", "These states are calculated without spin–orbit coupling, which would split Ta 5d."], "caution": "The crystal's structure or ground state is in some doubt; see the notes after the results.", "values": {"filled_shells": {"Ta 5d": {"electrons_per_atom": 3.8, "centre_eV": -3.75, "lower_mark_eV": null, "upper_mark_eV": -0.8}, "C 2p": {"electrons_per_atom": 3.3, "centre_eV": -5.07, "lower_mark_eV": -7.1, "upper_mark_eV": -2.6}}, "states_at_the_fermi_level_per_eV_per_atom": 0.27, "mean_states_per_eV_per_atom_in_ranges_from_the_fermi_level": {"−1.5 to 0 eV": 0.37, "−0.3 to 0 eV": 0.28, "0 to 0.3 eV": 0.24, "0 to 1.5 eV": 0.38}, "shares_at_the_fermi_level_percent": {"Ta 5d": 85, "C 2p": 10, "the rest": 6}, "states_at_the_fermi_level_per_eV_per_atom_of_its_element": {"Ta 5d": 0.38, "C 2p": 0.065}}, "structure": {"cell": {"a": 3.126, "c": 30.157}, "sites": [["Ta", "2c", 0, 0, 0.1235], ["Ta", "2c", 0, 0, 0.2882], ["Ta", "2d", "1/3", "2/3", 0.0417], ["Ta", "2d", "1/3", "2/3", 0.2055], ["Ta", "2d", "1/3", "2/3", 0.459], ["Ta", "2d", "1/3", "2/3", 0.6235], ["C", "2c", 0, 0, 0.4191], ["C", "2d", "1/3", "2/3", 0.3323], ["C", "2d", "1/3", "2/3", 0.7544], ["C", "2d", "1/3", "2/3", 0.9165]], "relaxed_in": "r²SCAN", "starting_structure": "a calculated one from the Materials Project"}, "ground_state": {"method": "r²SCAN", "program": "our DFT code", "energy_above_hull_meV_per_atom": 24, "magnetic_order": "none"}, "notes_on_the_results": {"notes": ["Part of Ta 5d lies far down, among the s bands, which pull its lower mark down to −9.2 eV, so that isn't given as a value.", "Within 1.5 eV of the Fermi level the density of states, per eV and atom and averaged over about 0.1 eV, is highest (0.72) at −0.95 eV. It stays above half of that from −1.18 to −0.78 eV. Within 1.5 eV of the Fermi level it is lowest (0.23) at +0.15 eV.", "The remaining notes are on the crystal's structure and ground state.", "Another structure of this formula, one from Alexandria in space group R-3m, lies 20 meV per atom below the crystal."]}, "run_times": {"this_property": ["Our DFT code, r²SCAN single point with density of states (20 atoms, 507 k-points, 1,728-point k-mesh for the density of states): 34 s on 16 vCPUs (AMD EPYC)."]}}